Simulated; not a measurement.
{"step": "CH2NC* → CH2* + CN*", "face": "ε-TaN(10-11)", "about": "Part of a network of reactions for the thermal atomic layer deposition of TaN on itself. The slab was cut from the crystal at rev-vdW-DF2's lattice (a = 5.210, c = 2.913 Å), and is 9.2 Å thick, with its lowest 58% of atoms held and N outermost. In rev-vdW-DF2 it had the lowest surface energy of 12 endings with the film's own formula, of 4 low-index faces that aren't polar, each in its smallest cell. In rev-vdW-DF2's tests of this slab with Cl, CO and an adatom, a finer k-mesh than the energies' moved an energy of adsorption by up to 0.02 eV (0.7%), a wider cell (where the site was the same) by 0.006 eV (0.3%), and more held layers by 0.03 eV (1.1%), where the percentages are of those energies' mean size. Vibrations are taken on a rigid slab, so by the reduced mass the stretch of a bond to one of its N, other than H's, can be a quarter or more too low. The film is taken to be this form of the crystal, though it may grow in another, or be amorphous.", "method": "Plane-wave PAW DFT in our DFT code. rev-vdW-DF2 made the structures and vibrations, from starts that learned potentials proposed, and r²SCAN+rVV10, optB88-vdW and RPBE are single points on those structures. optB88-vdW is close kin to rev-vdW-DF2, so their agreement shows little, and RPBE has no dispersion, so it binds large fragments too weakly. A star marks what is adsorbed. Each fragment is alone in its cell on a clean face, where a film that grows is crowded and rough. Energies are electronic, with no zero-point energy unless they say so. The slab is Ta48N48, with its lowest 56 atoms held, in a cell of 1.12 nm² by 25 Å, with a dipole correction. Its k-mesh is 2×2 shifted for structures and 3×3 shifted for energies, which are extrapolated from a Gaussian smearing of 0.2 eV. Each energy had a search for lower electronic states. rev-vdW-DF2's also tested for a magnet, and the other methods have spin only where it found one. Wavenumbers are with the slab held still, so by the reduced mass the stretch of a bond to one of its atoms is too low, by up to about half where that atom is much the lighter. Reactants and products are each at their lowest found, and apart, from runs that aren't among those timed here. Atoms count as bonded within 1.22 times the sum of their covalent radii plus 0.1 Å, and hollows of different stacking aren't told apart.", "search": "The learned potential PET-MAD began 18 scans and 40 guesses with the bonds half made, and refined the lowest, which it also tried at 24 other places. Another learned potential climbed from 32 copies of the lowest tops. DFT tried 2 of the lowest paths, and a lower one may exist. Moves between sites and conformers are taken to be faster than the step. One calculator jumped between all these structures, which is the likely cause of any warning on its trajectory's energy.", "known_errors": ["Against 15 barriers of small molecules on Ru, Rh, Ir and NiAl, derived from measurements (three are those of functionals that match molecular beams, one of them RPBE), the mean absolute error was 0.41 eV (46% of the mean size) in rev-vdW-DF2, 0.50 (55%) in r²SCAN+rVV10, 0.35 (39%) in optB88-vdW and 0.16 (18%) in RPBE. On average rev-vdW-DF2 put the 7 from the gas 0.56 eV (77%) too low, the 5 splittings on the surface 0.29 eV (31%) too low and the 3 recombinations 0.28 eV (22%) too high. In rev-vdW-DF2, 29 differences between them of over 0.2 eV (0.87 on average) were 58% off, and 86% had the right sign. So rev-vdW-DF2 missed our pass mark (0.2 eV and 25%, with differences under 50% off and 85% right in sign). RPBE met it. Trends between faces are barely tested. No measured case had a halogen, a precursor or a large ligand, or was on Mo or a silicide.", "A random 162 steps were searched again on PET-MAD alone, about three times as hard and from another seed. In rev-vdW-DF2 its top was over 0.1 eV lower (about 14% of a typical barrier) in 24, and that much higher in 11. Only 10 of the lower ones were converged saddles that lead to the products, and those were at most 0.5 eV lower.", "As a test of the program alone, VASP made r²SCAN+rVV10 single points on the same structures for 1099 steps of smaller fragments without spin. Its barriers differed from our DFT code's by a mean 0.004 eV (0.6% of their mean size), and by at most 0.03."], "outcome": "The top is a saddle that was converged on DFT's forces, with a negative curvature along its mode. DFT relaxations from its two sides gave the structures before and after it. Those could stop at 0.05 eV/Å, so either may be a shelf and no true minimum.", "top_above_the_reactants_eV": {"rev-vdW-DF2": 0.96, "r²SCAN+rVV10": 0.91, "optB88-vdW": 0.91, "RPBE": 1.01, "range": "0.10 eV, 11% of their mean size (0.05 eV without RPBE)"}, "reaction_energy_eV": {"rev-vdW-DF2": -0.87, "r²SCAN+rVV10": -0.98, "optB88-vdW": -0.86, "RPBE": -0.82, "range": "0.16 eV, 18% of their mean size (0.12 eV without RPBE)", "signs": "agree"}, "rates": {"about": "By transition-state theory, at kT/h over the highest in free energy of the top and the two sides, with no tunnelling, diffusion or count of equivalent paths. Where two fragments meet, a constant is per site, and is to be multiplied by both coverages. The adsorbate's atoms vibrate harmonically on a rigid slab, with imaginary modes and those under 50 cm⁻¹ raised to that, which understates the entropy of what is loosely bound.", "°C": [200, 300, 400], "forward": {"rev-vdW-DF2_zero_point_change_to_the_top_eV": -0.09, "rev-vdW-DF2_prefactor_over_the_top_at_300_°C_per_s": "1.3e+13", "log10_rate_constant_per_s": {"rev-vdW-DF2": [3.8, 5.5, 6.7], "r²SCAN+rVV10": [4.3, 5.9, 7.1], "optB88-vdW": [4.3, 5.9, 7.1], "RPBE": [3.3, 5.1, 6.3], "range": [1.0, 0.8, 0.8], "range_without_RPBE": [0.5, 0.4, 0.4]}}, "backward": {"rev-vdW-DF2_zero_point_change_to_the_top_eV": 0.02, "rev-vdW-DF2_prefactor_over_the_top_at_300_°C_per_s": "7.7e+12", "log10_rate_constant_per_s": {"rev-vdW-DF2": [-6.9, -3.4, -1.0], "r²SCAN+rVV10": [-7.6, -4.0, -1.5], "optB88-vdW": [-6.3, -2.9, -0.6], "RPBE": [-6.8, -3.4, -0.9], "range": [1.3, 1.1, 0.9], "range_without_RPBE": [1.3, 1.1, 0.9]}}}, "in_rev-vdW-DF2": {"apart": {"CH2NC*": "C to 3 Ta; N to 2 Ta; C to 1 Ta", "CH2*": "C to 3 Ta; H to 1 Ta", "CN*": "C to 3 Ta; N to 2 Ta"}, "along_the_path": {"before": {"eV_against_the_top_on_the_structures_mesh": -0.97, "parting_N2–C3_Å": 1.42, "bonded": "C to 3 Ta; N to 2 Ta; C to 1 Ta"}, "top": {"eV_against_the_top_on_the_structures_mesh": 0.0, "parting_N2–C3_Å": 2.11, "bonded": "C to 3 Ta; N to 3 Ta; C to 1 Ta"}, "after": {"eV_against_the_top_on_the_structures_mesh": -1.75, "parting_N2–C3_Å": 3.88, "bonded": "C to 3 Ta (×2); N to 3 Ta; H to 1 Ta"}}, "at_the_top": {"bonds_to_the_slab_Å": {"C1–Ta(s)": [2.08, 2.47, 2.57], "N2–Ta(s)": [2.12, 2.36, 2.51], "C3–Ta(s)": [2.1]}, "own_bonds_Å": {"C1–N2": 1.3, "C3–H4": 1.1, "C3–H5": 1.1}, "bader_charge_e": -1.76, "bader_charges_e": {"C1": -0.15, "N2": -1.3, "C3": -0.41, "H4": 0.05, "H5": 0.05}, "work_function_eV": {"clean": 4.28, "with_it": 4.51}, "d_band_centre_of_the_bonded_atoms_when_clean_eV": 0.9, "largest_move_of_a_slab_atom_Å": 0.16, "wavenumbers_cm-1": "277i 181 195 329 415 491 522 556 601 688 879 1270 1318 2994 3081", "structure_Å": "C1 0.00 0.00 0.64; N2 -0.38 -1.23 0.47; C3 -0.37 -3.02 1.59; H4 0.38 -2.76 2.35; H5 -1.40 -2.93 1.97; Ta(s) 1.44 -0.79 -1.20; Ta(s) -2.00 -0.72 -0.80; Ta(s) 0.17 1.74 -0.48; Ta(s) 0.18 -3.35 -0.41"}}, "run_times": ["a search for a fragment's poses with the learned potential PET-MAD (101 atoms): 532 s on 16 vCPUs (AMD EPYC).", "a search for a step's saddles with the learned potential PET-MAD (101 atoms): 1,103 s on 16 vCPUs (AMD EPYC).", "rev-vdW-DF2 search for a saddle and its ends in our DFT code, with the learned potential PET-MAD choosing the steps (101 atoms): 2,182 s on 16 vCPUs (Intel Xeon).", "rev-vdW-DF2 relaxation of a slab in our DFT code (96 atoms): 72 s on 16 vCPUs (AMD EPYC).", "rev-vdW-DF2 single point on a slab in our DFT code, with a search for lower electronic states, 3 runs (96 to 101 atoms): 51 to 1,028 s each on 16 vCPUs (AMD EPYC, Intel Xeon).", "r²SCAN+rVV10 single point on a slab in our DFT code, with a search for lower electronic states, 2 runs (96 to 101 atoms): 310 to 514 s each on 16 vCPUs (AMD EPYC, Intel Xeon).", "optB88-vdW single point on a slab in our DFT code, with a search for lower electronic states, 2 runs (96 to 101 atoms): 78 to 118 s each on 16 vCPUs (AMD EPYC).", "RPBE single point on a slab in our DFT code, with a search for lower electronic states, 2 runs (96 to 101 atoms): 153 to 157 s each on 16 vCPUs (Intel Xeon).", "searches for saddles and their ends with a learned potential, and not DFT (101 atoms): 23 s on one shared H100.", "rev-vdW-DF2 force constants of an adsorbate by finite differences in our DFT code (101 atoms): 721 s on 16 vCPUs (AMD EPYC)."]}